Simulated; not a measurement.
{"material": "Al₀.₆₂₅Ga₀.₃₇₅As/Cd₀.₀₆₂₅Mg₀.₉₃₇₅S on GaAs(110)", "family": "junctions between semiconductors of different families", "design": {"substrate": "GaAs", "face": "110", "first": "Al0.625Ga0.375As", "second": "Cd0.0625Mg0.9375S"}, "junction": "Al₀.₆₂₅Ga₀.₃₇₅As/Cd₀.₀₆₂₅Mg₀.₉₃₇₅S on GaAs(110)", "substrate": "GaAs", "face": "110", "method": "VASP. Each layer is strained to the substrate's lattice and relaxed in r²SCAN+rVV10. Its band edges are HSE06's, plus the shift that spin–orbit coupling gives the valence edge in r²SCAN. A superlattice of the two, relaxed in r²SCAN, lines them up. An alloy's conduction edge is the centre of its lowest unfolded valley. Its valence edge comes from the centre of its cell's three top levels, split again by the standard three-band formula, with its parents' calculated splitting under this strain and the cell's own strength of spin–orbit coupling.", "check_against_measurements": {"summary": "Against 14 measured junctions between families, the barrier for holes missed by 0.38 eV on average and by up to 0.75. Ten have germanium or its tin alloy as one side, six of them from one laboratory, and all ten steps came out too large in size. Only two join a III–V to a II–VI, and both came out about 0.2 eV too small. The other two, with silicon and copper chloride, came out 0.6 eV too small, and silicon-rich layers were left out of these rules after that was seen. Ten were measured on (001), where the offset depends on the interface's make-up, and all were calculated on (110). Barriers for electrons missed by 0.34 on average, their changes were no better than predicting none, and the gaps weren't scored.", "properties": {"barrier for holes": {"bar": "missed, with values 0.38 eV off on average against a bar of 0.34, though its error in a change is 0.17 where predicting no change has 0.49", "least_change_taken_as_resolved": "0.65 eV"}}, "failed": {"barrier for electrons": "an error in a change of 0.34 eV, against a bar of 0.17 and 0.33 for predicting no change"}}, "limits": "The atoms are at rest and the interfaces abrupt. Each layer is taken as coherent and uniform, whether or not it could be grown so. This method's gaps are mostly too small, by up to about 0.3 eV in cubic III–V compounds, 0.5 in cubic II–VI ones and 0.9 in ZnO, so it can close a narrow gap that is really open. Real interfaces between families mix and dope each other, which is left out. Against the centre of the top levels in cells of 256 atoms, in r²SCAN without spin–orbit coupling, an alloy's valence edge was mostly within 0.04 eV, but up to 0.12 too low in alloys of very unlike anions, whose highest, partly localised level lay up to 0.18 above it. The small cell also mixes the valleys, so the conduction edge can lie 0.3 eV above the cell's lowest level, and is then uncertain by about 0.1.", "definition": "A barrier is the step in energy that a carrier meets in passing from the first layer into the second, as the mean of the superlattice's two interfaces. For electrons it is the second layer's conduction edge less the first's, and for holes the first layer's valence edge less the second's.", "barriers_eV": {"HSE06": {"electrons": -0.011, "holes": 2.243}, "HSE06 with spin–orbit coupling": {"electrons": -0.011, "holes": 2.324}}, "alignment_as_calculated": "of type II, with electrons in the second layer and holes in the first, whose edges lie 1.94 eV apart, though its smaller barrier is near enough to zero for the method's error to change the type", "first_layer": {"material": "Al0.625Ga0.375As", "cell": "one special quasirandom structure of 32 atoms", "unstrained_a_by_Vegards_law_A": 5.66, "mean_strain_in_plane_percent": -0.16, "strain_along_growth_axis_percent": 0.12, "mean_tensile_stress_in_plane_GPa": -0.3, "mean_bond_lengths_A": {"Al–As": 2.449, "Ga–As": 2.45}, "band_gap_eV": {"HSE06": 2.05, "HSE06 with spin–orbit coupling": 1.952}, "HSE06_valleys_above_conduction_edge_eV": {"X": [0.01, 0.01, 0.0], "Δ": [0.1, 0.1, 0.08], "Γ": [0.22], "L": [0.37, 0.37, 0.34, 0.34]}, "splitting_of_top_two_valence_bands_from_its_parents_under_this_strain_eV": 0.013, "small_cells_own_highest_level_above_the_valence_edge_eV": -0.0, "structure_before_relaxing": {"cell_A": [[7.992, 0.0, 0.0], [0.0, 11.302, 0.0], [0.0, 0.0, 8.012]], "symbols": ["Al", "As", "Al", "As", "Al", "As", "Al", "As", "Al", "As", "Al", "As", "Ga", "As", "Ga", "As", "Al", "As", "Al", "As", "Ga", "As", "Al", "As", "Ga", "As", "Al", "As", "Ga", "As", "Ga", "As"], "positions_A": [[0.0, 0.0, 1.002], [0.0, 1.413, 3.005], [1.998, 2.826, 3.005], [1.998, 4.238, 1.002], [0.0, 0.0, 5.008], [0.0, 1.413, 7.011], [1.998, 2.826, 7.011], [1.998, 4.238, 5.008], [0.0, 5.651, 1.002], [0.0, 7.064, 3.005], [1.998, 8.476, 3.005], [1.998, 9.889, 1.002], [0.0, 5.651, 5.008], [0.0, 7.064, 7.011], [1.998, 8.476, 7.011], [1.998, 9.889, 5.008], [3.996, 0.0, 1.002], [3.996, 1.413, 3.005], [5.994, 2.826, 3.005], [5.994, 4.238, 1.002], [3.996, 0.0, 5.008], [3.996, 1.413, 7.011], [5.994, 2.826, 7.011], [5.994, 4.238, 5.008], [3.996, 5.651, 1.002], [3.996, 7.064, 3.005], [5.994, 8.476, 3.005], [5.994, 9.889, 1.002], [3.996, 5.651, 5.008], [3.996, 7.064, 7.011], [5.994, 8.476, 7.011], [5.994, 9.889, 5.008]]}, "structure_after_relaxing": {"cell_A": [[7.992, 0.0, 0.0], [0.0, 11.302, 0.0], [0.0, 0.0, 8.014]], "symbols": ["Al", "As", "Al", "As", "Al", "As", "Al", "As", "Al", "As", "Al", "As", "Ga", "As", "Ga", "As", "Al", "As", "Al", "As", "Ga", "As", "Al", "As", "Ga", "As", "Al", "As", "Ga", "As", "Ga", "As"], "positions_A": [[0.0, -0.001, 0.999], [0.0, 1.412, 3.005], [1.999, 2.828, 3.006], [1.997, 4.237, 1.001], [0.0, 0.003, 5.013], [0.0, 1.416, 7.013], [1.999, 2.828, 7.012], [1.998, 4.237, 5.01], [0.0, 5.653, 1.004], [-0.0, 7.065, 3.005], [1.999, 8.473, 3.006], [1.998, 9.887, 1.004], [-0.0, 5.655, 5.009], [0.0, 7.063, 7.013], [1.999, 8.477, 7.01], [1.996, 9.887, 5.006], [3.996, -0.003, 0.998], [3.996, 1.411, 3.004], [5.993, 2.828, 3.006], [5.995, 4.237, 1.001], [3.996, -0.002, 5.012], [3.996, 1.414, 7.013], [5.993, 2.828, 7.012], [5.994, 4.237, 5.01], [3.996, 5.653, 1.003], [3.996, 7.065, 3.005], [5.993, 8.473, 3.006], [5.994, 9.887, 1.004], [3.996, 5.653, 5.008], [3.996, 7.063, 7.012], [5.993, 8.477, 7.01], [5.995, 9.887, 5.006]]}}, "second_layer": {"material": "Cd0.0625Mg0.9375S", "cell": "one special quasirandom structure of 32 atoms", "unstrained_a_by_Vegards_law_A": 5.66, "mean_strain_in_plane_percent": -0.16, "strain_along_growth_axis_percent": 0.21, "mean_tensile_stress_in_plane_GPa": -0.2, "mean_bond_lengths_A": {"Cd–S": 2.534, "Mg–S": 2.445}, "band_gap_eV": {"HSE06": 4.282, "HSE06 with spin–orbit coupling": 4.265}, "HSE06_valleys_above_conduction_edge_eV": {"Γ": [0.0], "X": [0.48, 0.48, 0.47], "Δ": [0.68, 0.68, 0.67], "L": [1.74, 1.74, 1.73, 1.73]}, "splitting_of_top_two_valence_bands_from_its_parents_under_this_strain_eV": 0.011, "small_cells_own_highest_level_above_the_valence_edge_eV": 0.016, "structure_before_relaxing": {"cell_A": [[7.992, 0.0, 0.0], [0.0, 11.302, 0.0], [0.0, 0.0, 8.012]], "symbols": ["Cd", "S", "Mg", "S", "Mg", "S", "Mg", "S", "Mg", "S", "Mg", "S", "Mg", "S", "Mg", "S", "Mg", "S", "Mg", "S", "Mg", "S", "Mg", "S", "Mg", "S", "Mg", "S", "Mg", "S", "Mg", "S"], "positions_A": [[0.0, 0.0, 1.002], [0.0, 1.413, 3.005], [1.998, 2.826, 3.005], [1.998, 4.238, 1.002], [0.0, 0.0, 5.008], [0.0, 1.413, 7.011], [1.998, 2.826, 7.011], [1.998, 4.238, 5.008], [0.0, 5.651, 1.002], [0.0, 7.064, 3.005], [1.998, 8.476, 3.005], [1.998, 9.889, 1.002], [0.0, 5.651, 5.008], [0.0, 7.064, 7.011], [1.998, 8.476, 7.011], [1.998, 9.889, 5.008], [3.996, 0.0, 1.002], [3.996, 1.413, 3.005], [5.994, 2.826, 3.005], [5.994, 4.238, 1.002], [3.996, 0.0, 5.008], [3.996, 1.413, 7.011], [5.994, 2.826, 7.011], [5.994, 4.238, 5.008], [3.996, 5.651, 1.002], [3.996, 7.064, 3.005], [5.994, 8.476, 3.005], [5.994, 9.889, 1.002], [3.996, 5.651, 5.008], [3.996, 7.064, 7.011], [5.994, 8.476, 7.011], [5.994, 9.889, 5.008]]}, "structure_after_relaxing": {"cell_A": [[7.992, 0.0, 0.0], [0.0, 11.302, 0.0], [0.0, 0.0, 8.021]], "symbols": ["Cd", "S", "Mg", "S", "Mg", "S", "Mg", "S", "Mg", "S", "Mg", "S", "Mg", "S", "Mg", "S", "Mg", "S", "Mg", "S", "Mg", "S", "Mg", "S", "Mg", "S", "Mg", "S", "Mg", "S", "Mg", "S"], "positions_A": [[-0.0, -0.001, 1.003], [0.0, 1.458, 3.076], [2.002, 2.849, 3.03], [1.996, 4.225, 1.003], [-0.0, -0.023, 5.014], [-0.0, 1.459, 6.951], [2.002, 2.849, 6.997], [2.0, 4.267, 5.014], [-0.0, 5.634, 1.003], [-0.0, 7.057, 3.002], [2.002, 8.457, 3.024], [2.063, 9.832, 1.002], [0.0, 5.67, 5.014], [0.0, 7.056, 7.025], [2.002, 8.457, 7.002], [2.005, 9.883, 5.013], [3.996, 0.022, 1.002], [3.996, 1.425, 3.012], [5.99, 2.85, 3.03], [5.995, 4.225, 1.003], [3.996, 0.016, 5.013], [3.996, 1.425, 7.014], [5.99, 2.849, 6.996], [5.991, 4.267, 5.013], [3.996, 5.633, 1.004], [3.996, 7.045, 3.006], [5.99, 8.457, 3.024], [5.929, 9.832, 1.002], [3.996, 5.669, 5.014], [3.996, 7.044, 7.022], [5.99, 8.457, 7.002], [5.986, 9.883, 5.013]]}}, "superlattice_before_relaxing": {"cell_A": [[7.992, 0.0, 0.0], [0.0, 11.302, 0.0], [0.0, 0.0, 32.071]], "symbols": ["Al", "As", "Al", "As", "Al", "As", "Al", "As", "Al", "As", "Al", "As", "Ga", "As", "Ga", "As", "Al", "As", "Al", "As", "Ga", "As", "Al", "As", "Ga", "As", "Al", "As", "Ga", "As", "Ga", "As", "Al", "As", "Al", "As", "Al", "As", "Al", "As", "Al", "As", "Al", "As", "Ga", "As", "Ga", "As", "Al", "As", "Al", "As", "Ga", "As", "Al", "As", "Ga", "As", "Al", "As", "Ga", "As", "Ga", "As", "Cd", "S", "Mg", "S", "Mg", "S", "Mg", "S", "Mg", "S", "Mg", "S", "Mg", "S", "Mg", "S", "Mg", "S", "Mg", "S", "Mg", "S", "Mg", "S", "Mg", "S", "Mg", "S", "Mg", "S", "Mg", "S", "Cd", "S", "Mg", "S", "Mg", "S", "Mg", "S", "Mg", "S", "Mg", "S", "Mg", "S", "Mg", "S", "Mg", "S", "Mg", "S", "Mg", "S", "Mg", "S", "Mg", "S", "Mg", "S", "Mg", "S", "Mg", "S"], "positions_A": [[-0.0, 11.301, 0.999], [0.0, 1.412, 3.005], [1.999, 2.828, 3.006], [1.997, 4.237, 1.001], [0.0, 0.003, 5.013], [0.0, 1.416, 7.013], [1.999, 2.828, 7.012], [1.998, 4.237, 5.01], [0.0, 5.653, 1.004], [-0.0, 7.065, 3.005], [1.999, 8.473, 3.006], [1.998, 9.887, 1.004], [7.992, 5.655, 5.009], [-0.0, 7.063, 7.013], [1.999, 8.477, 7.01], [1.996, 9.887, 5.006], [3.996, 11.299, 0.998], [3.996, 1.411, 3.004], [5.993, 2.828, 3.006], [5.995, 4.237, 1.001], [3.996, 11.3, 5.012], [3.996, 1.414, 7.013], [5.993, 2.828, 7.012], [5.994, 4.237, 5.01], [3.996, 5.653, 1.003], [3.996, 7.065, 3.005], [5.993, 8.473, 3.006], [5.994, 9.887, 1.004], [3.996, 5.653, 5.008], [3.996, 7.063, 7.012], [5.993, 8.477, 7.01], [5.995, 9.887, 5.006], [-0.0, 11.301, 9.013], [0.0, 1.412, 11.019], [1.999, 2.828, 11.02], [1.997, 4.237, 9.015], [0.0, 0.003, 13.027], [0.0, 1.416, 15.028], [1.999, 2.828, 15.026], [1.998, 4.237, 13.024], [0.0, 5.653, 9.019], [-0.0, 7.065, 11.019], [1.999, 8.473, 11.02], [1.998, 9.887, 9.018], [7.992, 5.655, 13.023], [-0.0, 7.063, 15.028], [1.999, 8.477, 15.024], [1.996, 9.887, 13.02], [3.996, 11.299, 9.013], [3.996, 1.411, 11.018], [5.993, 2.828, 11.02], [5.995, 4.237, 9.015], [3.996, 11.3, 13.026], [3.996, 1.414, 15.027], [5.993, 2.828, 15.026], [5.994, 4.237, 13.024], [3.996, 5.653, 9.017], [3.996, 7.065, 11.02], [5.993, 8.473, 11.02], [5.994, 9.887, 9.018], [3.996, 5.653, 13.022], [3.996, 7.063, 15.026], [5.993, 8.477, 15.024], [5.995, 9.887, 13.02], [7.992, 11.301, 17.031], [0.0, 1.458, 19.104], [2.002, 2.849, 19.059], [1.996, 4.225, 17.031], [7.992, 11.279, 21.042], [7.992, 1.459, 22.979], [2.002, 2.849, 23.025], [2.0, 4.267, 21.042], [7.992, 5.634, 17.031], [7.992, 7.057, 19.031], [2.002, 8.457, 19.053], [2.063, 9.832, 17.031], [7.992, 5.67, 21.042], [0.0, 7.056, 23.053], [2.002, 8.457, 23.03], [2.005, 9.883, 21.042], [3.996, 0.022, 17.031], [3.996, 1.425, 19.04], [5.99, 2.85, 19.058], [5.995, 4.225, 17.031], [3.996, 0.016, 21.041], [3.996, 1.425, 23.043], [5.99, 2.849, 23.025], [5.991, 4.267, 21.042], [3.996, 5.633, 17.032], [3.996, 7.045, 19.034], [5.99, 8.457, 19.053], [5.929, 9.832, 17.03], [3.996, 5.669, 21.042], [3.996, 7.044, 23.05], [5.99, 8.457, 23.03], [5.986, 9.883, 21.042], [7.992, 11.301, 25.052], [0.0, 1.458, 27.126], [2.002, 2.849, 27.08], [1.996, 4.225, 25.053], [7.992, 11.279, 29.063], [7.992, 1.459, 31.001], [2.002, 2.849, 31.046], [2.0, 4.267, 29.063], [7.992, 5.634, 25.053], [7.992, 7.057, 27.052], [2.002, 8.457, 27.074], [2.063, 9.832, 25.052], [7.992, 5.67, 29.063], [0.0, 7.056, 31.075], [2.002, 8.457, 31.052], [2.005, 9.883, 29.063], [3.996, 0.022, 25.052], [3.996, 1.425, 27.062], [5.99, 2.85, 27.08], [5.995, 4.225, 25.052], [3.996, 0.016, 29.063], [3.996, 1.425, 31.064], [5.99, 2.849, 31.046], [5.991, 4.267, 29.063], [3.996, 5.633, 25.054], [3.996, 7.045, 27.056], [5.99, 8.457, 27.074], [5.929, 9.832, 25.052], [3.996, 5.669, 29.063], [3.996, 7.044, 31.072], [5.99, 8.457, 31.052], [5.986, 9.883, 29.063]]}, "superlattice_after_relaxing": {"cell_A": [[7.992, 0.0, 0.0], [0.0, 11.302, 0.0], [0.0, 0.0, 32.071]], "symbols": ["Al", "As", "Al", "As", "Al", "As", "Al", "As", "Al", "As", "Al", "As", "Ga", "As", "Ga", "As", "Al", "As", "Al", "As", "Ga", "As", "Al", "As", "Ga", "As", "Al", "As", "Ga", "As", "Ga", "As", "Al", "As", "Al", "As", "Al", "As", "Al", "As", "Al", "As", "Al", "As", "Ga", "As", "Ga", "As", "Al", "As", "Al", "As", "Ga", "As", "Al", "As", "Ga", "As", "Al", "As", "Ga", "As", "Ga", "As", "Cd", "S", "Mg", "S", "Mg", "S", "Mg", "S", "Mg", "S", "Mg", "S", "Mg", "S", "Mg", "S", "Mg", "S", "Mg", "S", "Mg", "S", "Mg", "S", "Mg", "S", "Mg", "S", "Mg", "S", "Mg", "S", "Cd", "S", "Mg", "S", "Mg", "S", "Mg", "S", "Mg", "S", "Mg", "S", "Mg", "S", "Mg", "S", "Mg", "S", "Mg", "S", "Mg", "S", "Mg", "S", "Mg", "S", "Mg", "S", "Mg", "S", "Mg", "S"], "positions_A": [[0.0, 11.389, 1.026], [-0.0, 1.576, 2.974], [1.996, 2.999, 3.009], [1.986, 4.352, 0.989], [-0.0, 0.168, 4.988], [-0.0, 1.578, 6.99], [2.0, 2.99, 7.017], [1.998, 4.396, 5.017], [0.0, 5.75, 1.024], [-0.0, 7.234, 2.973], [1.995, 8.654, 3.0], [1.998, 10.014, 0.986], [7.992, 5.815, 4.984], [-0.0, 7.221, 6.994], [1.998, 8.638, 7.009], [1.995, 10.049, 5.009], [3.996, 11.389, 1.023], [3.996, 1.583, 2.97], [5.996, 2.999, 3.009], [6.006, 4.352, 0.989], [3.996, 11.463, 4.984], [3.996, 1.574, 6.995], [5.992, 2.99, 7.017], [5.994, 4.396, 5.017], [3.996, 5.706, 1.081], [3.996, 7.24, 2.987], [5.997, 8.654, 3.0], [5.994, 10.014, 0.986], [3.996, 5.812, 4.988], [3.996, 7.223, 6.993], [5.993, 8.638, 7.009], [5.997, 10.049, 5.009], [0.0, 11.461, 8.985], [0.0, 1.567, 10.989], [1.999, 2.984, 11.032], [1.996, 4.394, 9.024], [0.0, 0.172, 12.998], [0.0, 1.601, 14.96], [2.025, 2.934, 15.007], [2.001, 4.397, 13.041], [0.0, 5.813, 9.001], [0.0, 7.225, 11.001], [1.998, 8.637, 11.024], [1.997, 10.048, 9.019], [7.992, 5.819, 13.006], [-0.0, 7.159, 15.039], [2.005, 8.526, 14.949], [1.998, 10.055, 13.037], [3.996, 11.458, 8.994], [3.996, 1.568, 11.001], [5.993, 2.984, 11.032], [5.996, 4.394, 9.024], [3.996, 11.481, 13.023], [3.996, 1.526, 15.055], [5.967, 2.934, 15.007], [5.991, 4.397, 13.041], [3.996, 5.811, 8.996], [3.996, 7.229, 10.994], [5.994, 8.637, 11.024], [5.995, 10.048, 9.019], [3.996, 5.819, 12.989], [3.996, 7.144, 15.026], [5.987, 8.526, 14.949], [5.994, 10.055, 13.037], [7.992, 11.265, 16.944], [0.0, 1.306, 19.13], [2.006, 2.661, 19.04], [2.001, 4.107, 17.018], [7.992, 11.133, 21.056], [7.992, 1.305, 23.004], [2.009, 2.687, 23.034], [2.005, 4.091, 21.028], [7.992, 5.555, 17.046], [7.992, 6.902, 19.079], [1.997, 8.31, 19.023], [2.041, 9.716, 17.015], [7.992, 5.491, 21.068], [-0.0, 6.902, 23.067], [2.003, 8.307, 23.028], [1.999, 9.723, 21.03], [3.996, -0.114, 17.039], [3.996, 1.253, 19.075], [5.985, 2.661, 19.04], [5.991, 4.107, 17.018], [3.996, -0.162, 21.065], [3.996, 1.256, 23.064], [5.982, 2.687, 23.034], [5.987, 4.091, 21.028], [3.996, 5.561, 17.048], [3.996, 6.905, 19.079], [5.995, 8.309, 19.023], [5.951, 9.716, 17.015], [3.996, 5.498, 21.064], [3.996, 6.892, 23.064], [5.989, 8.307, 23.028], [5.993, 9.723, 21.03], [7.992, 11.153, 25.085], [-0.0, 1.308, 27.169], [2.01, 2.685, 27.055], [1.998, 4.08, 25.049], [7.992, 11.126, 29.109], [7.992, 1.288, 31.104], [2.002, 2.733, 31.073], [2.002, 4.09, 29.046], [7.992, 5.496, 25.073], [7.992, 6.895, 27.089], [2.005, 8.297, 27.06], [2.061, 9.675, 25.05], [7.992, 5.483, 29.092], [0.0, 6.943, 31.094], [2.01, 8.383, 31.078], [1.997, 9.73, 29.034], [3.996, -0.145, 25.07], [3.996, 1.255, 27.083], [5.981, 2.685, 27.055], [5.993, 4.08, 25.049], [3.996, -0.173, 29.077], [3.996, 1.28, 31.087], [5.99, 2.733, 31.073], [5.99, 4.09, 29.046], [3.996, 5.496, 25.074], [3.996, 6.881, 27.095], [5.987, 8.297, 27.06], [5.93, 9.675, 25.05], [3.996, 5.493, 29.11], [3.996, 6.944, 31.093], [5.982, 8.383, 31.078], [5.994, 9.73, 29.034]]}, "run_times": ["r²SCAN+rVV10 relaxation of a strained layer in VASP, 2 runs (32 atoms): 566 to 2,359 s each on 16 vCPUs (AMD EPYC).", "r²SCAN and HSE06 levels of a strained layer in VASP, 2 runs (32 atoms): 990 to 1,077 s each on 16 vCPUs (AMD EPYC).", "r²SCAN levels of a strained layer, without and with spin–orbit coupling, in VASP, 2 runs (32 atoms): 412 to 545 s each on 16 vCPUs (AMD EPYC).", "r²SCAN relaxation of the superlattice in VASP, 3 runs (128 atoms): 1,969 to 5,228 s each on 60 vCPUs (AMD EPYC)."]}